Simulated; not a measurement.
{"formula": "La4IrAu2", "space_group": "C2/m", "property": "Mössbauer parameters", "of": {"nucleus": "193Ir"}, "method": {"name": "r²SCAN", "program": "dft", "known_error": "These runs use the DFT code's usual PAW data, as the ground state did."}, "notes": ["The hyperfine field rests on the calculated magnetic order, leaves out its orbital and dipolar parts, which can be as large, and isn't given as a value. It has hardly been tested at this nucleus, and may be several times off.", "Spin–orbit coupling is left out, which can move the gradients at and beside Ir and Au. In our tests it moved some heavy elements' by next to nothing, and Bi's in Bi₂Se₃ by over half."], "caution": "The crystal's structure or ground state is in some doubt; see the notes after the results.", "structure": {"cell": {"a": 14.771, "b": 4.589, "c": 6.412, "beta": 100.04}, "sites": [["La", "4i", 0.1575, 0, 0.3136], ["La", "4i", 0.4178, 0, 0.1911], ["Ir", "2a", 0, 0, 0], ["Au", "4i", 0.2302, 0, 0.8415]], "relaxed_in": "r²SCAN", "starting_structure": "a calculated one from the Alexandria database"}, "values": {"sites": {"Ir": {"isomer_shift_mm_per_s": 3.64, "quadrupole_splitting_mm_per_s": 3.22, "Vzz_1e21_V_per_m2": 20.6, "asymmetry": 0.28, "Vzz_axis": "towards a neighbouring La", "contact_hyperfine_field_T": null}}}, "ground_state": {"method": "r²SCAN", "program": "dft", "energy_above_hull_meV_per_atom": 60, "magnetic_order": "ferromagnetic", "kind_of_order_is_decided_in_this_method": false}, "notes_on_the_results": {"notes": ["The parameters are for atoms at rest. Velocities are for the γ ray of 73 keV. The splitting has the sign of eQVzz, for the ground level's tabulated quadrupole moment Q of +751 mb (Stone, IAEA, INDC(NDS)-0833, 2021).", "At Ir the calculation gives a contact hyperfine field of +19.5 T, counted as positive along the crystal's net spin moment.", "By Löwdin's projections in the DFT code, Ir's d orbitals hold 8.09 electrons, and dxy + dx²−y² − (dxz + dyz)/2 − dz² is +0.07, with z along the axis of Vzz. These counts move charge from anions to cations, so they compare only between sites with like neighbours, and to about 0.03 electron. A positive imbalance makes Vzz more positive, but uneven p orbitals, which aren't counted, often outweigh it.", "The isomer shift is against Ir metal, from the density at the nucleus by a straight line that is fitted to the measured shifts of 7 sites. So few sites make the known error itself unsure, and five of them are complex ions, which we calculated in salts of our own choice.", "The remaining notes are on the crystal's structure and ground state.", "The magnetic order is undecided, since the lowest states are too close to rank with confidence. DFT often gives a metal weak moments that the real one lacks, so this one's may not be real."]}, "run_times": {"this_property": ["r²SCAN single point with electric field gradients (7 atoms, 1,920 k-points, spin-polarised): 6.3 min on 16 vCPUs (Intel Xeon).", "r²SCAN single point with electric field gradients on a coarser k-mesh as a check (7 atoms, 960 k-points, spin-polarised): 2.1 min on 16 vCPUs (Intel Xeon).", "r²SCAN single point (7 atoms, 480 k-points, spin-polarised): 70 s on 16 vCPUs (Intel Xeon).", "Together these used 2.6 vCPU-hours."]}}